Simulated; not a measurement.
{"formula": "CdFe2I8", "space_group": "C2/m", "property": "altermagnetism and spin splitting", "method": {"name": "r²SCAN+U+rVV10 (U = 2.5 eV on Fe)", "program": "dft", "known_error": "Its classing of a given order agreed with a second analysis for all 137 antiferromagnets in our tests, so it is as sure as the calculated order and structure."}, "notes": ["In the calculated order, spins are opposed in all of the Fe–Fe pairs at 5.13 Å and in none at 5.30 Å. The real crystal's pattern can be another.", "The values leave out spin–orbit coupling.", "The remaining notes are on the crystal's structure and ground state.", "In our tests on five chlorides and bromides, the gap in r²SCAN with a U was up to 1.5 eV too narrow.", "With spin–orbit coupling a gap in r²SCAN+U+rVV10 is usually too narrow, so it needn't be nearer the real one than the gap without.", "r²SCAN+U+rVV10 can choose the wrong magnetic order, or give one to a crystal that really has none."], "caution": "The crystal's structure or ground state is in some doubt; see the notes after the results.", "structure": {"cell": {"a": 14.621, "b": 8.515, "c": 6.887, "beta": 92.54}, "sites": [["Cd", "2a", 0, 0, 0], ["Fe", "4i", 0.174, 0, 0.6248], ["I", "4i", 0.1751, 0, 0.2517], ["I", "4i", 0.3383, 0, 0.7445], ["I", "8j", 0.0857, 0.2409, 0.7527]], "relaxed_in": "r²SCAN+U+rVV10 (U = 2.5 eV on Fe)", "starting_structure": "a guess, made by putting other elements into another crystal's structure, and relaxing or resizing it with learned potentials"}, "values": {"is_altermagnet": false, "largest_spin_moment_within_a_sphere_μB": 3.8}, "ground_state": {"method": "r²SCAN+U+rVV10", "program": "dft", "energy_above_hull_meV_per_atom": 84, "magnetic_order": "antiferromagnetic"}, "notes_on_the_results": {"notes": ["It isn't an altermagnet, since a translation takes one spin's atoms to the other's, which makes the two spins' bands the same at every k-point. None of the orders that were searched is one.", "The remaining notes are on the crystal's structure and ground state.", "The crystal's relaxation moved far from the starting structure.", "The ground state's band edges weren't searched for again with spin–orbit coupling, so its gap with that may be too wide."]}}